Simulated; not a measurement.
{"formula": "TaOCl2", "space_group": "C2/m", "property": "orbital make-up of the electronic states", "method": {"name": "r²SCAN+rVV10, with Löwdin's projections of the states", "program": "our DFT code", "known_error": "In our tests on 61 crystals, our DFT code and VASP agreed within 0.05 eV on a centre and 1 point on a share nine times in ten, but another choice of orbitals often changes a share by 10 to 60% of itself, and typically moves a centre by 0.1 eV, or by 0.3 for an early metal's d and 0.7 for a metal's p."}, "notes": ["Our DFT code projects the states on free atoms' orbitals, made orthogonal by Löwdin's method, and our own script averages over energy, so counts and shares are approximate.", "A shell's centre is the mean energy of the middle 80% of its filled states, over all its element's atoms, and its marks are the means around their 10% and 90% points. Its count includes its share of the bonds, so a formally empty shell has one too.", "What a shell has below the lowest energy that is counted, as in the 2s bands of N, O and F, is left out, so its count can be short.", "Energies are from the valence-band top, and states are counted down to −12 eV. A shell may have gaps between its marks, so its centre is a mean and needn't be a level. Weight in a distant band can pull a mark far out, and the centre too.", "The shares of the highest filled and the lowest empty state are means over any states that are degenerate with them. Those within 0.3 eV can differ, since a flatter band nearby can outweigh that state.", "The rest of the states lies in shells that aren't named, such as most elements' outer s, or in no orbital, as between the atoms. Most metals' empty p shells aren't projected on, so their neighbours' counts and shares take in part of that weight.", "These states are calculated without spin–orbit coupling, which would split Ta 5d.", "The remaining notes are on the crystal's structure and ground state.", "The gap of a halide in r²SCAN+rVV10 is typically 25 to 35% too narrow, by our tests."], "values": {"filled_shells": {"Ta 5d": {"electrons_per_atom": 2.9, "centre_eV": -3.68, "lower_mark_eV": -6.2, "upper_mark_eV": 0.0}, "O 2p": {"electrons_per_atom": 4.8, "centre_eV": -4.06, "lower_mark_eV": -6.5, "upper_mark_eV": -2.4}, "Cl 3p": {"electrons_per_atom": 5.3, "centre_eV": -3.96, "lower_mark_eV": -5.7, "upper_mark_eV": -2.4}}, "shares_within_0.3_eV_of_the_valence_band_top_percent": {"Ta 5d": 80, "Cl 3p": 15, "the rest": 4}, "shares_within_0.3_eV_of_the_conduction_band_bottom_percent": {"Ta 5d": 82, "Cl 3p": 14, "O 2p": 2, "the rest": 2}, "shares_of_the_highest_filled_state_percent": {"Ta 5d": 81, "Cl 3p": 15, "the rest": 4}, "shares_of_the_lowest_empty_state_percent": {"Ta 5d": 87, "Cl 3p": 10, "O 2p": 1, "the rest": 1}}, "structure": {"cell": {"a": 12.975, "b": 3.831, "c": 6.641, "beta": 105.46}, "sites": [["Ta", "4i", -0.0002, 0, 0.2181], ["O", "4i", 0.4986, 0, 0.2303], ["Cl", "4i", 0.1348, 0, 0.569], ["Cl", "4i", 0.1562, 0, 0.0827]], "relaxed_in": "r²SCAN+rVV10", "starting_structure": "a calculated one from the Open Quantum Materials Database"}, "ground_state": {"method": "r²SCAN+rVV10", "program": "our DFT code", "energy_above_hull_meV_per_atom": 0, "magnetic_order": "none"}, "run_times": {"this_property": ["Our DFT code, r²SCAN+rVV10 single point with density of states (8 atoms, 196 k-points, 2,025-point k-mesh for the density of states): 30 s on 16 vCPUs (Intel Xeon)."]}}